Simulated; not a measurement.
{"material": "amorphous Al₂Ti₂O₇ on GaN", "family": "amorphous insulators on GaN and silicon carbide", "design": {"channel": "GaN", "host": "Ti", "guest": "Al", "share": 0.5, "nitrogen": 0}, "what": "one periodic stack of amorphous Al₂Ti₂O₇ and GaN(0001), with two interfaces", "formula": "Al22Ga120Ti22H18N120O86", "method": "Quenched from the melt with the learned potential PET-MAD, and partly relaxed in r²SCAN with the channel's inner planes held. The barriers use this stack's line-up, HSE06 edges for the channel, and dielectric-dependent PBE0 edges for the vibrating glass. The channel is two mirrored halves, whose backs are capped with hydrogen and face each other across a gap.", "check_against_measurements": {"summary": "Barriers for holes were compared with 18 photoemission values from three groups, mostly of simple oxides on GaN. A change of insulator within one group's values was 0.63 eV off, against 1.03 eV for predicting no change, but among the metal oxides alone it was hardly better than predicting no change. Barriers for electrons failed the same check (1.6 eV off, no better than no change), and oxynitrides, the interface's own dipole and the other properties are unchecked.", "properties": {"barrier for holes": {"bar": "missed, with an error in a change of 0.63 eV, where 0.5 was allowed and predicting no change gives 1.03", "least_change_taken_as_resolved": "0.65 eV"}}, "failed": {"barrier for electrons": "an error in a change of 1.63 eV, against a bar of 0.50 and 1.60 for predicting no change"}}, "known_limit": "Against 12 measured cases on GaN and SiC, ten of this method's conduction edges were within about 0.8 eV, as often high as low. MgO's was about 3 eV too low, and that of an oxide of Al and Ti 1.5 eV too high. So a change in the barrier for electrons between insulators was no better than predicting none.", "caveats": ["By our own rule, a cell is partly crystallised if its cations' strongest Bragg peak is over half a perfect crystal's. Glassy ones have 0.15 to 0.4 of it, and some lie between.", "The hybrid's gaps of these glasses can miss those of real films by about 2 eV either way. Silica's is 9.9 eV against a measured 8.9 (Afanas'ev and Stesmans, 2000), and MgO's barriers on GaN are 2.3 eV for holes and 0.1 for electrons, against a measured 1.2 and 2.8 (Supardan and colleagues, 2019)."], "why_null": "On GaN, this method put the conduction edge about 3 eV too low for MgO, and 1.5 eV too high for an oxide of Al and Ti, so it gives no barrier for electrons for insulators like those.", "against_photoemission": "This very pair wasn't compared. In the check's Al₀.₆₄Ti₀.₃₆O₁.₆₈ on GaN, the insulator's conduction edge over the channel's valence edge is 1.55 eV above one group's measured value, and the barrier for holes is 0.66 eV above one group's measured value. This design may miss by another amount.", "quench_ps": 14.4, "partly_crystallised": false, "strongest_bragg_peak_of_the_cations": 0.207, "barriers_ev": {"electrons": null, "holes": 1.167}, "r2scan_gap_at_one_k_point_ev": 2.43, "largest_force_left_ev_angstrom": 0.139, "structure_from_learned_potential": {"lattice_angstrom": [[9.567, 5.524, 0.0], [-9.567, 5.524, 0.0], [0.0, 0.0, 45.659]], "sites_fractional": [["Ga", 0.9975, 0.5018, 0.6147], ["Ga", 0.164, 0.8365, 0.614], ["Ga", 0.9981, 0.0004, 0.6131], ["Ga", 0.1653, 0.3309, 0.6123], ["Ga", 0.3335, 0.6635, 0.6159], ["Ga", 0.3319, 0.1651, 0.6146], ["Ga", 0.4959, 0.4944, 0.6128], ["Ga", 0.6671, 0.8293, 0.6156], ["Ga", 0.5094, 0.0008, 0.6154], ["Ga", 0.6625, 0.3263, 0.6164], ["Ga", 0.8242, 0.6598, 0.6128], ["Ga", 0.838, 0.1739, 0.6139], ["N", 0.1677, 0.6694, 0.6019], ["N", 0.3377, 0.9985, 0.6019], ["N", 0.1666, 0.1649, 0.5992], ["N", 0.3317, 0.4981, 0.5998], ["N", 0.4997, 0.8294, 0.6016], ["N", 0.4989, 0.329, 0.6002], ["N", 0.6612, 0.6621, 0.5993], ["N", 0.8303, 0.001, 0.6011], ["N", 0.6696, 0.1678, 0.5998], ["N", 0.8278, 0.4942, 0.6006], ["N", 0.9932, 0.8299, 0.5999], ["N", 0.0031, 0.3397, 0.5995], ["Ga", 0.1673, 0.6669, 0.5583], ["Ga", 0.3346, 0.0002, 0.5583], ["Ga", 0.1673, 0.1666, 0.557], ["Ga", 0.3333, 0.5001, 0.5574], ["Ga", 0.5001, 0.8327, 0.5584], ["Ga", 0.5005, 0.3326, 0.5577], ["Ga", 0.6659, 0.6662, 0.5571], ["Ga", 0.8324, 0.9999, 0.558], ["Ga", 0.667, 0.1673, 0.5576], ["Ga", 0.8322, 0.4982, 0.5578], ["Ga", 0.9989, 0.8328, 0.5573], ["Ga", 0.0001, 0.3342, 0.5572], ["N", 0.0, 0.5, 0.5436], ["N", 0.1667, 0.8333, 0.5436], ["N", 0.0, 0.0, 0.5436], ["N", 0.1667, 0.3333, 0.5436], ["N", 0.3333, 0.6667, 0.5436], ["N", 0.3333, 0.1667, 0.5436], ["N", 0.5, 0.5, 0.5436], ["N", 0.6667, 0.8333, 0.5436], ["N", 0.5, 0.0, 0.5436], ["N", 0.6667, 0.3333, 0.5436], ["N", 0.8333, 0.6667, 0.5436], ["N", 0.8333, 0.1667, 0.5436], ["Ga", 0.0, 0.5, 0.5007], ["Ga", 0.1667, 0.8333, 0.5007], ["Ga", 0.0, 0.0, 0.5007], ["Ga", 0.1667, 0.3333, 0.5007], ["Ga", 0.3333, 0.6667, 0.5007], ["Ga", 0.3333, 0.1667, 0.5007], ["Ga", 0.5, 0.5, 0.5007], ["Ga", 0.6667, 0.8333, 0.5007], ["Ga", 0.5, 0.0, 0.5007], ["Ga", 0.6667, 0.3333, 0.5007], ["Ga", 0.8333, 0.6667, 0.5007], ["Ga", 0.8333, 0.1667, 0.5007], ["N", 0.1667, 0.6667, 0.4867], ["N", 0.3333, 1.0, 0.4867], ["N", 0.1667, 0.1667, 0.4867], ["N", 0.3333, 0.5, 0.4867], ["N", 0.5, 0.8333, 0.4867], ["N", 0.5, 0.3333, 0.4867], ["N", 0.6667, 0.6667, 0.4867], ["N", 0.8333, 1.0, 0.4867], ["N", 0.6667, 0.1667, 0.4867], ["N", 0.8333, 0.5, 0.4867], ["N", 0.0, 0.8333, 0.4867], ["N", 1.0, 0.3333, 0.4867], ["Ga", 0.1667, 0.6667, 0.4439], ["Ga", 0.3333, 1.0, 0.4439], ["Ga", 0.1667, 0.1667, 0.4439], ["Ga", 0.3333, 0.5, 0.4439], ["Ga", 0.5, 0.8333, 0.4439], ["Ga", 0.5, 0.3333, 0.4439], ["Ga", 0.6667, 0.6667, 0.4439], ["Ga", 0.8333, 1.0, 0.4439], ["Ga", 0.6667, 0.1667, 0.4439], ["Ga", 0.8333, 0.5, 0.4439], ["Ga", 0.0, 0.8333, 0.4439], ["Ga", 1.0, 0.3333, 0.4439], ["N", 0.0, 0.5, 0.4298], ["N", 0.1667, 0.8333, 0.4298], ["N", 0.0, 0.0, 0.4298], ["N", 0.1667, 0.3333, 0.4298], ["N", 0.3333, 0.6667, 0.4298], ["N", 0.3333, 0.1667, 0.4298], ["N", 0.5, 0.5, 0.4298], ["N", 0.6667, 0.8333, 0.4298], ["N", 0.5, 0.0, 0.4298], ["N", 0.6667, 0.3333, 0.4298], ["N", 0.8333, 0.6667, 0.4298], ["N", 0.8333, 0.1667, 0.4298], ["Ga", 0.0, 0.5, 0.387], ["Ga", 0.1667, 0.8333, 0.387], ["Ga", 0.0, 0.0, 0.387], ["Ga", 0.1667, 0.3333, 0.387], ["Ga", 0.3333, 0.6667, 0.387], ["Ga", 0.3333, 0.1667, 0.387], ["Ga", 0.5, 0.5, 0.387], ["Ga", 0.6667, 0.8333, 0.387], ["Ga", 0.5, 0.0, 0.387], ["Ga", 0.6667, 0.3333, 0.387], ["Ga", 0.8333, 0.6667, 0.387], ["Ga", 0.8333, 0.1667, 0.387], ["N", 0.1667, 0.6667, 0.373], ["N", 0.3333, 1.0, 0.373], ["N", 0.1667, 0.1667, 0.373], ["N", 0.3333, 0.5, 0.373], ["N", 0.5, 0.8333, 0.373], ["N", 0.5, 0.3333, 0.373], ["N", 0.6667, 0.6667, 0.373], ["N", 0.8333, 1.0, 0.373], ["N", 0.6667, 0.1667, 0.373], ["N", 0.8333, 0.5, 0.373], ["N", 0.0, 0.8333, 0.373], ["N", 1.0, 0.3333, 0.373], ["H", 0.3333, 1.0, 0.3506], ["H", 0.1667, 0.1667, 0.3506], ["H", 0.3333, 0.5, 0.3506], ["H", 0.5, 0.8333, 0.3506], ["H", 0.6667, 0.6667, 0.3506], ["H", 0.6667, 0.1667, 0.3506], ["H", 0.8333, 0.5, 0.3506], ["H", 0.0, 0.8333, 0.3506], ["H", 1.0, 0.3333, 0.3506], ["Ga", 0.0065, 0.5042, 0.0018], ["Ga", 0.165, 0.8477, 0.9961], ["Ga", 0.9977, 0.008, 0.0005], ["Ga", 0.1697, 0.3366, 0.0014], ["Ga", 0.3335, 0.6719, 0.0002], ["Ga", 0.3376, 0.1711, 0.0026], ["Ga", 0.5007, 0.5008, 0.0005], ["Ga", 0.6636, 0.8372, 0.9965], ["Ga", 0.4975, 0.9998, 0.0016], ["Ga", 0.6677, 0.3333, 0.0026], ["Ga", 0.8312, 0.6637, 0.9998], ["Ga", 0.8345, 0.1705, 0.0008], ["N", 0.1678, 0.6791, 0.0126], ["N", 0.3298, 0.9997, 0.0149], ["N", 0.1689, 0.17, 0.0146], ["N", 0.3352, 0.505, 0.0142], ["N", 0.5, 0.8341, 0.0146], ["N", 0.5036, 0.3372, 0.0162], ["N", 0.6681, 0.6715, 0.0124], ["N", 0.8287, 0.0005, 0.0139], ["N", 0.6658, 0.1653, 0.0146], ["N", 0.8371, 0.5015, 0.0149], ["N", 0.9966, 0.8366, 0.0121], ["N", 0.003, 0.3368, 0.0153], ["Ga", 0.1674, 0.6696, 0.0561], ["Ga", 0.3321, 0.9988, 0.057], ["Ga", 0.167, 0.1672, 0.0572], ["Ga", 0.334, 0.5011, 0.0569], ["Ga", 0.5007, 0.8332, 0.0567], ["Ga", 0.5005, 0.3341, 0.0579], ["Ga", 0.6671, 0.6681, 0.0559], ["Ga", 0.8317, 0.999, 0.0565], ["Ga", 0.6665, 0.1661, 0.0572], ["Ga", 0.8341, 0.5004, 0.0573], ["Ga", 0.0004, 0.8338, 0.0559], ["Ga", 0.0003, 0.3334, 0.0574], ["N", 0.0, 0.5, 0.0709], ["N", 0.1667, 0.8333, 0.0709], ["N", 0.0, 0.0, 0.0709], ["N", 0.1667, 0.3333, 0.0709], ["N", 0.3333, 0.6667, 0.0709], ["N", 0.3333, 0.1667, 0.0709], ["N", 0.5, 0.5, 0.0709], ["N", 0.6667, 0.8333, 0.0709], ["N", 0.5, 0.0, 0.0709], ["N", 0.6667, 0.3333, 0.0709], ["N", 0.8333, 0.6667, 0.0709], ["N", 0.8333, 0.1667, 0.0709], ["Ga", 0.0, 0.5, 0.1138], ["Ga", 0.1667, 0.8333, 0.1138], ["Ga", 0.0, 0.0, 0.1138], ["Ga", 0.1667, 0.3333, 0.1138], ["Ga", 0.3333, 0.6667, 0.1138], ["Ga", 0.3333, 0.1667, 0.1138], ["Ga", 0.5, 0.5, 0.1138], ["Ga", 0.6667, 0.8333, 0.1138], ["Ga", 0.5, 0.0, 0.1138], ["Ga", 0.6667, 0.3333, 0.1138], ["Ga", 0.8333, 0.6667, 0.1138], ["Ga", 0.8333, 0.1667, 0.1138], ["N", 0.1667, 0.6667, 0.1278], ["N", 0.3333, 1.0, 0.1278], ["N", 0.1667, 0.1667, 0.1278], ["N", 0.3333, 0.5, 0.1278], ["N", 0.5, 0.8333, 0.1278], ["N", 0.5, 0.3333, 0.1278], ["N", 0.6667, 0.6667, 0.1278], ["N", 0.8333, 1.0, 0.1278], ["N", 0.6667, 0.1667, 0.1278], ["N", 0.8333, 0.5, 0.1278], ["N", 0.0, 0.8333, 0.1278], ["N", 1.0, 0.3333, 0.1278], ["Ga", 0.1667, 0.6667, 0.1706], ["Ga", 0.3333, 1.0, 0.1706], ["Ga", 0.1667, 0.1667, 0.1706], ["Ga", 0.3333, 0.5, 0.1706], ["Ga", 0.5, 0.8333, 0.1706], ["Ga", 0.5, 0.3333, 0.1706], ["Ga", 0.6667, 0.6667, 0.1706], ["Ga", 0.8333, 1.0, 0.1706], ["Ga", 0.6667, 0.1667, 0.1706], ["Ga", 0.8333, 0.5, 0.1706], ["Ga", 0.0, 0.8333, 0.1706], ["Ga", 1.0, 0.3333, 0.1706], ["N", 0.0, 0.5, 0.1847], ["N", 0.1667, 0.8333, 0.1847], ["N", 0.0, 0.0, 0.1847], ["N", 0.1667, 0.3333, 0.1847], ["N", 0.3333, 0.6667, 0.1847], ["N", 0.3333, 0.1667, 0.1847], ["N", 0.5, 0.5, 0.1847], ["N", 0.6667, 0.8333, 0.1847], ["N", 0.5, 0.0, 0.1847], ["N", 0.6667, 0.3333, 0.1847], ["N", 0.8333, 0.6667, 0.1847], ["N", 0.8333, 0.1667, 0.1847], ["Ga", 0.0, 0.5, 0.2275], ["Ga", 0.1667, 0.8333, 0.2275], ["Ga", 0.0, 0.0, 0.2275], ["Ga", 0.1667, 0.3333, 0.2275], ["Ga", 0.3333, 0.6667, 0.2275], ["Ga", 0.3333, 0.1667, 0.2275], ["Ga", 0.5, 0.5, 0.2275], ["Ga", 0.6667, 0.8333, 0.2275], ["Ga", 0.5, 0.0, 0.2275], ["Ga", 0.6667, 0.3333, 0.2275], ["Ga", 0.8333, 0.6667, 0.2275], ["Ga", 0.8333, 0.1667, 0.2275], ["N", 0.1667, 0.6667, 0.2415], ["N", 0.3333, 1.0, 0.2415], ["N", 0.1667, 0.1667, 0.2415], ["N", 0.3333, 0.5, 0.2415], ["N", 0.5, 0.8333, 0.2415], ["N", 0.5, 0.3333, 0.2415], ["N", 0.6667, 0.6667, 0.2415], ["N", 0.8333, 1.0, 0.2415], ["N", 0.6667, 0.1667, 0.2415], ["N", 0.8333, 0.5, 0.2415], ["N", 0.0, 0.8333, 0.2415], ["N", 1.0, 0.3333, 0.2415], ["H", 0.3333, 1.0, 0.2639], ["H", 0.1667, 0.1667, 0.2639], ["H", 0.3333, 0.5, 0.2639], ["H", 0.5, 0.8333, 0.2639], ["H", 0.6667, 0.6667, 0.2639], ["H", 0.6667, 0.1667, 0.2639], ["H", 0.8333, 0.5, 0.2639], ["H", 0.0, 0.8333, 0.2639], ["H", 1.0, 0.3333, 0.2639], ["Al", 0.1126, 0.136, 0.8708], ["O", 0.1283, 0.865, 0.6533], ["Ti", 0.8557, 0.4756, 0.9433], ["O", 0.6316, 0.8427, 0.9573], ["Al", 0.6594, 0.7591, 0.7438], ["O", 0.3798, 0.1698, 0.9641], ["O", 0.4145, 0.3476, 0.9095], ["O", 0.9865, 0.5392, 0.6545], ["O", 0.8261, 0.5231, 0.801], ["O", 0.026, 0.6533, 0.7059], ["O", 0.803, 0.6366, 0.6542], ["Al", 0.0321, 0.3405, 0.8312], ["O", 0.1353, 0.1615, 0.6975], ["Al", 0.1261, 0.1919, 0.7866], ["O", 0.8247, 0.2489, 0.8362], ["O", 0.1557, 0.3258, 0.6533], ["O", 0.7863, 0.9297, 0.7535], ["Ti", 0.4055, 0.8195, 0.7718], ["Ti", 0.9831, 0.1879, 0.9362], ["O", 0.1672, 0.9168, 0.955], ["O", 0.8373, 0.071, 0.9086], ["Ti", 0.4209, 0.2269, 0.7851], ["O", 0.005, 0.2387, 0.7991], ["O", 0.6399, 0.6663, 0.9119], ["Ti", 0.2264, 0.9379, 0.8377], ["O", 0.2953, 0.7967, 0.8529], ["Al", 0.9635, 0.8809, 0.8186], ["O", 0.3276, 0.8761, 0.9152], ["O", 0.472, 0.5181, 0.8617], ["O", 0.4526, 0.364, 0.7554], ["O", 0.6921, 0.7928, 0.6539], ["O", 0.0794, 0.9886, 0.8481], ["O", 0.3171, 0.5535, 0.9096], ["O", 0.236, 0.4442, 0.8312], ["O", 0.4798, 0.7211, 0.8297], ["O", 0.7403, 0.4241, 0.7472], ["O", 0.5204, 0.4211, 0.8137], ["O", 0.0167, 0.0356, 0.6527], ["O", 0.4187, 0.217, 0.7056], ["Al", 0.0026, 0.1709, 0.6725], ["O", 0.0007, 0.7322, 0.7585], ["O", 0.4614, 0.1549, 0.9158], ["O", 0.5841, 0.0144, 0.653], ["O", 0.2797, 0.1132, 0.7538], ["Ti", 0.184, 0.4908, 0.9381], ["O", 0.5869, 0.0965, 0.7117], ["O", 0.1062, 0.1005, 0.9088], ["O", 0.726, 0.8694, 0.8687], ["O", 0.3284, 0.6722, 0.9594], ["Ti", 0.4616, 0.5263, 0.8992], ["O", 0.1523, 0.2658, 0.7518], ["O", 0.5222, 0.1641, 0.7576], ["Al", 0.3549, 0.0176, 0.9412], ["O", 0.7707, 0.1702, 0.7687], ["O", 0.2023, 0.9496, 0.7065], ["O", 0.2668, 0.6814, 0.793], ["O", 0.6593, 0.7376, 0.7052], ["Ti", 0.5138, 0.328, 0.9419], ["O", 0.0003, 0.012, 0.7913], ["O", 0.8805, 0.2254, 0.6535], ["Ti", 0.9751, 0.7309, 0.6738], ["O", 0.0458, 0.355, 0.9163], ["Ti", 0.6423, 0.0987, 0.8201], ["Al", 0.9595, 0.5949, 0.8284], ["Al", 0.6414, 0.6179, 0.6743], ["Al", 0.7921, 0.8846, 0.6856], ["O", 0.5883, 0.234, 0.8097], ["O", 0.7338, 0.9818, 0.8139], ["O", 0.5402, 0.8611, 0.9062], ["Al", 0.6653, 0.8103, 0.8324], ["O", 0.8686, 0.1988, 0.9615], ["O", 0.9287, 0.8423, 0.6922], ["Ti", 0.273, 0.2665, 0.7274], ["Ti", 0.6629, 0.4083, 0.8272], ["O", 0.0031, 0.0473, 0.9612], ["O", 0.4618, 0.9677, 0.9621], ["O", 0.6106, 0.0482, 0.8598], ["O", 0.4966, 0.4763, 0.6536], ["O", 0.0638, 0.5194, 0.8335], ["O", 0.7858, 0.7689, 0.8189], ["O", 0.3388, 0.6331, 0.6558], ["Ti", 0.8457, 0.0545, 0.782], ["Al", 0.7544, 0.4271, 0.8857], ["O", 0.3075, 0.0354, 0.8077], ["O", 0.1715, 0.3483, 0.9608], ["Ti", 0.7189, 0.869, 0.9066], ["Al", 0.051, 0.9626, 0.9345], ["Al", 0.6066, 0.463, 0.7354], ["O", 0.6845, 0.337, 0.9622], ["O", 0.7989, 0.2982, 0.8949], ["Al", 0.1273, 0.8013, 0.732], ["O", 0.6785, 0.4555, 0.9177], ["O", 0.6286, 0.2846, 0.6562], ["Al", 0.3598, 0.3843, 0.8349], ["O", 0.6989, 0.6273, 0.7543], ["O", 0.8216, 0.5283, 0.8542], ["Ti", 0.9752, 0.4728, 0.6912], ["O", 0.0229, 0.5088, 0.9604], ["O", 0.3563, 0.0407, 0.8678], ["O", 0.8377, 0.6258, 0.9599], ["O", 0.5893, 0.3269, 0.8654], ["Ti", 0.419, 0.9162, 0.8813], ["O", 0.3279, 0.1685, 0.655], ["O", 0.8888, 0.8363, 0.9199], ["O", 0.1214, 0.456, 0.6991], ["Ti", 0.2911, 0.6383, 0.8294], ["Al", 0.472, 0.8294, 0.9432], ["Ti", 0.7024, 0.2353, 0.7414], ["Al", 0.4997, 0.3189, 0.6729], ["Ti", 0.703, 0.1379, 0.6782], ["O", 0.2829, 0.2554, 0.8043], ["Al", 0.7908, 0.6535, 0.9228], ["O", 0.3569, 0.4386, 0.7066], ["O", 0.0076, 0.2156, 0.8615], ["O", 0.5025, 0.4623, 0.9618], ["Ti", 0.8118, 0.1706, 0.8743], ["Ti", 0.3829, 0.0656, 0.728], ["O", 0.506, 0.7517, 0.7565], ["Al", 0.8374, 0.5963, 0.7662], ["O", 0.8284, 0.0554, 0.691], ["O", 0.8234, 0.3127, 0.7056], ["O", 0.3065, 0.8631, 0.7437], ["O", 0.2927, 0.2431, 0.8615], ["Al", 0.4206, 0.2194, 0.8827], ["O", 0.6212, 0.4743, 0.6973], ["O", 0.9112, 0.5808, 0.9099], ["O", 0.0508, 0.7777, 0.8232], ["Al", 0.1676, 0.0399, 0.6754], ["O", 0.5051, 0.9623, 0.7977], ["Ti", 0.2718, 0.4767, 0.6772]]}, "structure_after_r2scan": {"lattice_angstrom": [[9.567, 5.524, 0.0], [-9.567, 5.524, 0.0], [0.0, 0.0, 45.659]], "sites_fractional": [["Ga", 0.9981, 0.5009, 0.6147], ["Ga", 0.1654, 0.836, 0.6141], ["Ga", 0.9994, 0.9998, 0.6131], ["Ga", 0.1663, 0.3304, 0.6122], ["Ga", 0.3343, 0.6624, 0.6161], ["Ga", 0.3329, 0.1649, 0.6146], ["Ga", 0.4971, 0.4941, 0.6128], ["Ga", 0.6686, 0.8288, 0.6159], ["Ga", 0.5108, 0.0005, 0.6156], ["Ga", 0.6629, 0.3259, 0.6163], ["Ga", 0.8257, 0.6592, 0.613], ["Ga", 0.8387, 0.1729, 0.6139], ["N", 0.1685, 0.6687, 0.602], ["N", 0.3388, 0.9983, 0.602], ["N", 0.1675, 0.1643, 0.5991], ["N", 0.3326, 0.4976, 0.5998], ["N", 0.501, 0.8287, 0.6018], ["N", 0.4994, 0.3288, 0.6], ["N", 0.6628, 0.6619, 0.5994], ["N", 0.8315, 0.0002, 0.6011], ["N", 0.6707, 0.1672, 0.5998], ["N", 0.829, 0.494, 0.6006], ["N", 0.9946, 0.8294, 0.6], ["N", 0.0039, 0.3391, 0.5995], ["Ga", 0.1673, 0.6668, 0.5584], ["Ga", 0.3349, 0.0001, 0.5583], ["Ga", 0.1673, 0.1666, 0.5571], ["Ga", 0.3335, 0.5001, 0.5574], ["Ga", 0.5002, 0.8326, 0.5586], ["Ga", 0.5004, 0.3326, 0.5577], ["Ga", 0.6662, 0.6664, 0.5573], ["Ga", 0.8325, 0.9999, 0.558], ["Ga", 0.6672, 0.1673, 0.5577], ["Ga", 0.8321, 0.4983, 0.5579], ["Ga", 0.9989, 0.8327, 0.5574], ["Ga", 0.0003, 0.3344, 0.5572], ["N", 0.0, 0.5, 0.5436], ["N", 0.1667, 0.8333, 0.5436], ["N", 0.0, 0.0, 0.5436], ["N", 0.1667, 0.3333, 0.5436], ["N", 0.3333, 0.6667, 0.5436], ["N", 0.3333, 0.1667, 0.5436], ["N", 0.5, 0.5, 0.5436], ["N", 0.6667, 0.8333, 0.5436], ["N", 0.5, 0.0, 0.5436], ["N", 0.6667, 0.3333, 0.5436], ["N", 0.8333, 0.6667, 0.5436], ["N", 0.8333, 0.1667, 0.5436], ["Ga", 0.0, 0.5, 0.5007], ["Ga", 0.1667, 0.8333, 0.5007], ["Ga", 0.0, 0.0, 0.5007], ["Ga", 0.1667, 0.3333, 0.5007], ["Ga", 0.3333, 0.6667, 0.5007], ["Ga", 0.3333, 0.1667, 0.5007], ["Ga", 0.5, 0.5, 0.5007], ["Ga", 0.6667, 0.8333, 0.5007], ["Ga", 0.5, 0.0, 0.5007], ["Ga", 0.6667, 0.3333, 0.5007], ["Ga", 0.8333, 0.6667, 0.5007], ["Ga", 0.8333, 0.1667, 0.5007], ["N", 0.1667, 0.6667, 0.4867], ["N", 0.3333, 1.0, 0.4867], ["N", 0.1667, 0.1667, 0.4867], ["N", 0.3333, 0.5, 0.4867], ["N", 0.5, 0.8333, 0.4867], ["N", 0.5, 0.3333, 0.4867], ["N", 0.6667, 0.6667, 0.4867], ["N", 0.8333, 1.0, 0.4867], ["N", 0.6667, 0.1667, 0.4867], ["N", 0.8333, 0.5, 0.4867], ["N", 0.0, 0.8333, 0.4867], ["N", 1.0, 0.3333, 0.4867], ["Ga", 0.1667, 0.6667, 0.4439], ["Ga", 0.3333, 1.0, 0.4439], ["Ga", 0.1667, 0.1667, 0.4439], ["Ga", 0.3333, 0.5, 0.4439], ["Ga", 0.5, 0.8333, 0.4439], ["Ga", 0.5, 0.3333, 0.4439], ["Ga", 0.6667, 0.6667, 0.4439], ["Ga", 0.8333, 1.0, 0.4439], ["Ga", 0.6667, 0.1667, 0.4439], ["Ga", 0.8333, 0.5, 0.4439], ["Ga", 0.0, 0.8333, 0.4439], ["Ga", 1.0, 0.3333, 0.4439], ["N", 0.0, 0.5, 0.4298], ["N", 0.1667, 0.8333, 0.4298], ["N", 0.0, 0.0, 0.4298], ["N", 0.1667, 0.3333, 0.4298], ["N", 0.3333, 0.6667, 0.4298], ["N", 0.3333, 0.1667, 0.4298], ["N", 0.5, 0.5, 0.4298], ["N", 0.6667, 0.8333, 0.4298], ["N", 0.5, 0.0, 0.4298], ["N", 0.6667, 0.3333, 0.4298], ["N", 0.8333, 0.6667, 0.4298], ["N", 0.8333, 0.1667, 0.4298], ["Ga", 0.0, 0.5, 0.387], ["Ga", 0.1667, 0.8333, 0.387], ["Ga", 0.0, 0.0, 0.387], ["Ga", 0.1667, 0.3333, 0.387], ["Ga", 0.3333, 0.6667, 0.387], ["Ga", 0.3333, 0.1667, 0.387], ["Ga", 0.5, 0.5, 0.387], ["Ga", 0.6667, 0.8333, 0.387], ["Ga", 0.5, 0.0, 0.387], ["Ga", 0.6667, 0.3333, 0.387], ["Ga", 0.8333, 0.6667, 0.387], ["Ga", 0.8333, 0.1667, 0.387], ["N", 0.1667, 0.6667, 0.373], ["N", 0.3333, 1.0, 0.373], ["N", 0.1667, 0.1667, 0.373], ["N", 0.3333, 0.5, 0.373], ["N", 0.5, 0.8333, 0.373], ["N", 0.5, 0.3333, 0.373], ["N", 0.6667, 0.6667, 0.373], ["N", 0.8333, 1.0, 0.373], ["N", 0.6667, 0.1667, 0.373], ["N", 0.8333, 0.5, 0.373], ["N", 0.0, 0.8333, 0.373], ["N", 1.0, 0.3333, 0.373], ["H", 0.3333, 1.0, 0.3506], ["H", 0.1667, 0.1667, 0.3506], ["H", 0.3333, 0.5, 0.3506], ["H", 0.5, 0.8333, 0.3506], ["H", 0.6667, 0.6667, 0.3506], ["H", 0.6667, 0.1667, 0.3506], ["H", 0.8333, 0.5, 0.3506], ["H", 0.0, 0.8333, 0.3506], ["H", 1.0, 0.3333, 0.3506], ["Ga", 0.0057, 0.5033, 0.0015], ["Ga", 0.1645, 0.847, 0.9961], ["Ga", 0.9981, 0.0072, 0.0003], ["Ga", 0.169, 0.3358, 0.0011], ["Ga", 0.3327, 0.6705, 0.0001], ["Ga", 0.3376, 0.1704, 0.0024], ["Ga", 0.5001, 0.4997, 0.0003], ["Ga", 0.6642, 0.8368, 0.9974], ["Ga", 0.496, 0.9984, 0.0011], ["Ga", 0.6673, 0.3324, 0.002], ["Ga", 0.8313, 0.6632, 0.9998], ["Ga", 0.8342, 0.1694, 0.0006], ["N", 0.1672, 0.6779, 0.0125], ["N", 0.3296, 0.999, 0.0148], ["N", 0.169, 0.1697, 0.0144], ["N", 0.3348, 0.5039, 0.014], ["N", 0.4993, 0.8335, 0.0146], ["N", 0.5039, 0.3366, 0.016], ["N", 0.6677, 0.6701, 0.0125], ["N", 0.8298, 0.0006, 0.014], ["N", 0.6651, 0.1643, 0.0141], ["N", 0.8366, 0.5005, 0.0146], ["N", 0.9965, 0.8361, 0.0122], ["N", 0.0026, 0.3362, 0.015], ["Ga", 0.1674, 0.6696, 0.0561], ["Ga", 0.3322, 0.9988, 0.057], ["Ga", 0.167, 0.1672, 0.0571], ["Ga", 0.3338, 0.5007, 0.0568], ["Ga", 0.5004, 0.8332, 0.0567], ["Ga", 0.5006, 0.334, 0.0577], ["Ga", 0.6668, 0.6678, 0.056], ["Ga", 0.832, 0.9993, 0.0565], ["Ga", 0.6663, 0.1659, 0.0569], ["Ga", 0.8339, 0.5002, 0.0571], ["Ga", 0.0003, 0.8337, 0.0559], ["Ga", 0.0003, 0.3336, 0.0573], ["N", 0.0, 0.5, 0.0709], ["N", 0.1667, 0.8333, 0.0709], ["N", 0.0, 0.0, 0.0709], ["N", 0.1667, 0.3333, 0.0709], ["N", 0.3333, 0.6667, 0.0709], ["N", 0.3333, 0.1667, 0.0709], ["N", 0.5, 0.5, 0.0709], ["N", 0.6667, 0.8333, 0.0709], ["N", 0.5, 0.0, 0.0709], ["N", 0.6667, 0.3333, 0.0709], ["N", 0.8333, 0.6667, 0.0709], ["N", 0.8333, 0.1667, 0.0709], ["Ga", 0.0, 0.5, 0.1138], ["Ga", 0.1667, 0.8333, 0.1138], ["Ga", 0.0, 0.0, 0.1138], ["Ga", 0.1667, 0.3333, 0.1138], ["Ga", 0.3333, 0.6667, 0.1138], ["Ga", 0.3333, 0.1667, 0.1138], ["Ga", 0.5, 0.5, 0.1138], ["Ga", 0.6667, 0.8333, 0.1138], ["Ga", 0.5, 0.0, 0.1138], ["Ga", 0.6667, 0.3333, 0.1138], ["Ga", 0.8333, 0.6667, 0.1138], ["Ga", 0.8333, 0.1667, 0.1138], ["N", 0.1667, 0.6667, 0.1278], ["N", 0.3333, 1.0, 0.1278], ["N", 0.1667, 0.1667, 0.1278], ["N", 0.3333, 0.5, 0.1278], ["N", 0.5, 0.8333, 0.1278], ["N", 0.5, 0.3333, 0.1278], ["N", 0.6667, 0.6667, 0.1278], ["N", 0.8333, 1.0, 0.1278], ["N", 0.6667, 0.1667, 0.1278], ["N", 0.8333, 0.5, 0.1278], ["N", 0.0, 0.8333, 0.1278], ["N", 1.0, 0.3333, 0.1278], ["Ga", 0.1667, 0.6667, 0.1706], ["Ga", 0.3333, 1.0, 0.1706], ["Ga", 0.1667, 0.1667, 0.1706], ["Ga", 0.3333, 0.5, 0.1706], ["Ga", 0.5, 0.8333, 0.1706], ["Ga", 0.5, 0.3333, 0.1706], ["Ga", 0.6667, 0.6667, 0.1706], ["Ga", 0.8333, 1.0, 0.1706], ["Ga", 0.6667, 0.1667, 0.1706], ["Ga", 0.8333, 0.5, 0.1706], ["Ga", 0.0, 0.8333, 0.1706], ["Ga", 1.0, 0.3333, 0.1706], ["N", 0.0, 0.5, 0.1847], ["N", 0.1667, 0.8333, 0.1847], ["N", 0.0, 0.0, 0.1847], ["N", 0.1667, 0.3333, 0.1847], ["N", 0.3333, 0.6667, 0.1847], ["N", 0.3333, 0.1667, 0.1847], ["N", 0.5, 0.5, 0.1847], ["N", 0.6667, 0.8333, 0.1847], ["N", 0.5, 0.0, 0.1847], ["N", 0.6667, 0.3333, 0.1847], ["N", 0.8333, 0.6667, 0.1847], ["N", 0.8333, 0.1667, 0.1847], ["Ga", 0.0, 0.5, 0.2275], ["Ga", 0.1667, 0.8333, 0.2275], ["Ga", 0.0, 0.0, 0.2275], ["Ga", 0.1667, 0.3333, 0.2275], ["Ga", 0.3333, 0.6667, 0.2275], ["Ga", 0.3333, 0.1667, 0.2275], ["Ga", 0.5, 0.5, 0.2275], ["Ga", 0.6667, 0.8333, 0.2275], ["Ga", 0.5, 0.0, 0.2275], ["Ga", 0.6667, 0.3333, 0.2275], ["Ga", 0.8333, 0.6667, 0.2275], ["Ga", 0.8333, 0.1667, 0.2275], ["N", 0.1667, 0.6667, 0.2415], ["N", 0.3333, 1.0, 0.2415], ["N", 0.1667, 0.1667, 0.2415], ["N", 0.3333, 0.5, 0.2415], ["N", 0.5, 0.8333, 0.2415], ["N", 0.5, 0.3333, 0.2415], ["N", 0.6667, 0.6667, 0.2415], ["N", 0.8333, 1.0, 0.2415], ["N", 0.6667, 0.1667, 0.2415], ["N", 0.8333, 0.5, 0.2415], ["N", 0.0, 0.8333, 0.2415], ["N", 1.0, 0.3333, 0.2415], ["H", 0.3333, 1.0, 0.2639], ["H", 0.1667, 0.1667, 0.2639], ["H", 0.3333, 0.5, 0.2639], ["H", 0.5, 0.8333, 0.2639], ["H", 0.6667, 0.6667, 0.2639], ["H", 0.6667, 0.1667, 0.2639], ["H", 0.8333, 0.5, 0.2639], ["H", 0.0, 0.8333, 0.2639], ["H", 1.0, 0.3333, 0.2639], ["Al", 0.113, 0.1376, 0.8706], ["O", 0.1295, 0.8629, 0.6533], ["Ti", 0.8541, 0.4759, 0.9426], ["O", 0.6343, 0.843, 0.9581], ["Al", 0.6595, 0.757, 0.7442], ["O", 0.3793, 0.1676, 0.9639], ["O", 0.4126, 0.3463, 0.9092], ["O", 0.9869, 0.5341, 0.6547], ["O", 0.8282, 0.5217, 0.8007], ["O", 0.0316, 0.6529, 0.7056], ["O", 0.8055, 0.6352, 0.6544], ["Al", 0.0328, 0.3419, 0.8312], ["O", 0.1374, 0.1597, 0.6976], ["Al", 0.1271, 0.1942, 0.7868], ["O", 0.8253, 0.2519, 0.8366], ["O", 0.1577, 0.3223, 0.653], ["O", 0.787, 0.9275, 0.7535], ["Ti", 0.407, 0.8183, 0.7724], ["Ti", 0.9809, 0.1845, 0.9361], ["O", 0.1649, 0.9158, 0.955], ["O", 0.8344, 0.0703, 0.9078], ["Ti", 0.4206, 0.2221, 0.7852], ["O", 0.0059, 0.2402, 0.7992], ["O", 0.6354, 0.6671, 0.9127], ["Ti", 0.227, 0.9383, 0.8374], ["O", 0.2976, 0.7985, 0.8524], ["Al", 0.9648, 0.8821, 0.8183], ["O", 0.3163, 0.8786, 0.9134], ["O", 0.4696, 0.5209, 0.862], ["O", 0.4534, 0.3608, 0.7552], ["O", 0.6942, 0.7917, 0.6542], ["O", 0.0801, 0.9905, 0.8477], ["O", 0.3116, 0.5499, 0.9092], ["O", 0.2368, 0.4443, 0.8305], ["O", 0.4801, 0.72, 0.8272], ["O", 0.7419, 0.4233, 0.7468], ["O", 0.5239, 0.4255, 0.8144], ["O", 0.0187, 0.0334, 0.6528], ["O", 0.4207, 0.2138, 0.7054], ["Al", 0.0056, 0.1684, 0.6727], ["O", 0.0005, 0.7309, 0.7579], ["O", 0.4593, 0.1544, 0.9154], ["O", 0.5859, 0.0134, 0.653], ["O", 0.2812, 0.1103, 0.7536], ["Ti", 0.1795, 0.4878, 0.9378], ["O", 0.589, 0.0928, 0.7118], ["O", 0.1041, 0.0991, 0.9085], ["O", 0.7175, 0.8613, 0.8682], ["O", 0.3286, 0.6696, 0.9594], ["Ti", 0.4586, 0.5253, 0.8995], ["O", 0.1533, 0.2639, 0.7517], ["O", 0.523, 0.1616, 0.7574], ["Al", 0.3516, 0.0152, 0.9407], ["O", 0.7733, 0.1706, 0.7682], ["O", 0.2037, 0.9478, 0.7064], ["O", 0.2625, 0.6803, 0.7926], ["O", 0.66, 0.7348, 0.7055], ["Ti", 0.5112, 0.326, 0.9415], ["O", 0.002, 0.0138, 0.7912], ["O", 0.8815, 0.2193, 0.6535], ["Ti", 0.9767, 0.7296, 0.674], ["O", 0.0423, 0.3514, 0.916], ["Ti", 0.6435, 0.0994, 0.8209], ["Al", 0.9613, 0.596, 0.8281], ["Al", 0.6421, 0.6157, 0.6744], ["Al", 0.7929, 0.8811, 0.6862], ["O", 0.5871, 0.2335, 0.8094], ["O", 0.7357, 0.9837, 0.8141], ["O", 0.535, 0.8595, 0.907], ["Al", 0.6648, 0.8089, 0.8314], ["O", 0.8647, 0.1935, 0.9612], ["O", 0.9302, 0.8403, 0.6926], ["Ti", 0.2756, 0.2645, 0.7279], ["Ti", 0.6649, 0.4091, 0.827], ["O", 0.001, 0.0444, 0.9609], ["O", 0.4571, 0.9625, 0.9615], ["O", 0.6144, 0.0523, 0.8605], ["O", 0.4977, 0.4759, 0.6535], ["O", 0.0648, 0.5199, 0.8337], ["O", 0.7875, 0.7696, 0.8184], ["O", 0.3376, 0.6289, 0.6557], ["Ti", 0.8468, 0.054, 0.7818], ["Al", 0.7547, 0.4327, 0.8855], ["O", 0.3077, 0.0344, 0.8069], ["O", 0.168, 0.3456, 0.9604], ["Ti", 0.7159, 0.8682, 0.906], ["Al", 0.0488, 0.9608, 0.9341], ["Al", 0.6069, 0.461, 0.7353], ["O", 0.6831, 0.3368, 0.9615], ["O", 0.8005, 0.3061, 0.896], ["Al", 0.1295, 0.8002, 0.732], ["O", 0.6757, 0.4578, 0.9175], ["O", 0.6278, 0.2849, 0.6556], ["Al", 0.3619, 0.3863, 0.8348], ["O", 0.6986, 0.6247, 0.7543], ["O", 0.8236, 0.5302, 0.8538], ["Ti", 0.9769, 0.4698, 0.6915], ["O", 0.0192, 0.5057, 0.9601], ["O", 0.3598, 0.0442, 0.8664], ["O", 0.8362, 0.6261, 0.9599], ["O", 0.5908, 0.3293, 0.8652], ["Ti", 0.4173, 0.9166, 0.8815], ["O", 0.3283, 0.168, 0.6549], ["O", 0.8854, 0.8363, 0.9195], ["O", 0.1198, 0.447, 0.6987], ["Ti", 0.2911, 0.6379, 0.8288], ["Al", 0.4758, 0.826, 0.9443], ["Ti", 0.7027, 0.2338, 0.7412], ["Al", 0.5002, 0.3174, 0.6729], ["Ti", 0.7069, 0.132, 0.6786], ["O", 0.2857, 0.2569, 0.8038], ["Al", 0.7863, 0.654, 0.9232], ["O", 0.3591, 0.4353, 0.7064], ["O", 0.0089, 0.2183, 0.8615], ["O", 0.4994, 0.4605, 0.9615], ["Ti", 0.8153, 0.1792, 0.8752], ["Ti", 0.3855, 0.0623, 0.7278], ["O", 0.5055, 0.7496, 0.7564], ["Al", 0.838, 0.595, 0.766], ["O", 0.8308, 0.0525, 0.6914], ["O", 0.8236, 0.3088, 0.705], ["O", 0.3084, 0.8621, 0.7438], ["O", 0.2933, 0.2445, 0.8612], ["Al", 0.4214, 0.2201, 0.8821], ["O", 0.621, 0.4719, 0.6973], ["O", 0.9094, 0.585, 0.9098], ["O", 0.0519, 0.7787, 0.8228], ["Al", 0.1698, 0.0387, 0.6755], ["O", 0.5071, 0.9633, 0.7978], ["Ti", 0.2734, 0.4724, 0.6771]]}, "definitions": "The barrier for holes is the channel's valence edge less the insulator's, and that for electrons is the insulator's conduction edge less the channel's. By our own rule, the glass's valence edge passes over one filled level for every 20 anions, which in oxides usually puts it 0.2 to 0.7 eV under the highest, and with nitrogen can put it further. Its conduction edge passes over up to as many empty levels that are spread over fewer than ten atoms.", "run_times": ["r²SCAN and HSE06 on the channel's crystal (4 atoms): 11 s on 16 vCPUs (Intel Xeon).", "melt, quench and vibrations of the glass with PET-MAD, 6 runs (110 atoms): 818 to 1,363 s each on 4 vCPUs (Intel Xeon).", "r²SCAN relaxation of the glass in the DFT code, 6 runs (110 atoms): 114 to 442 s each on 16 vCPUs (AMD EPYC, Intel Xeon).", "levels of the glass in the DFT code, once with HSE06 and twice with dielectric-dependent PBE0, 6 runs (110 atoms): 258 to 387 s each on 16 vCPUs (AMD EPYC, Intel Xeon).", "melt and quench of the insulator on the channel with PET-MAD, 10 runs (298 atoms): 894 to 2,779 s each on 16 vCPUs (AMD EPYC, Intel Xeon).", "r²SCAN relaxation of the stack in the DFT code, 10 runs (388 atoms): 297 to 1,218 s each on 16 vCPUs (AMD EPYC, Intel Xeon)."]}